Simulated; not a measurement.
{"title": "Infrared bands before and after a step. Next cycle's ligand exchange, on α-cristobalite SiO₂(101) with 4.9 single silanols per nm²: first GaMe₃ binds at O–H and loses Me as CH₄; then H₂O replaces the grafted group's Me with OH, releasing CH₄ (twice); and in this step HfCl₄ binds at the grafted group's O–H and loses Cl as HCl", "sort": "next cycle's ligand exchange", "process": "Steps of this sort occur in a precursor's half-cycle of atomic layer deposition. These molecules and this surface are one of many combinations that were calculated for comparison, and need not be a working process.", "equation": "Ga–O–H* + HfCl₄ → Ga–O–HfCl₃* + HCl", "notation": "A star marks what is bound to the surface. The atoms before a grafted atom count the surface's hydrogens that its ligands have taken, and it may be bonded to more. Me is methyl.", "surface": "α-cristobalite SiO₂(101) with 4.9 single silanols per nm², carrying the product of O–H* + GaMe₃ → O–GaMe₂* + CH₄, and then of O–GaMe₂* + H₂O → O–GaMe(OH)* + CH₄, and then of O–GaMe(OH)* + H₂O → O–Ga(OH)₂* + CH₄. Its Ga atom is bonded to one O and one OH of the face's own", "molecules": ["GaMe₃, trimethylgallium (TMGa)", "H₂O, water", "HfCl₄, hafnium tetrachloride", "HCl, hydrogen chloride"], "series": [{"series": "on α-cristobalite SiO₂(101) with 4.9 single silanols per nm²: first GaMe₃ binds at O–H and loses Me as CH₄; then H₂O replaces the grafted group's Me with OH, releasing CH₄ (twice); and in this step MCl₄ binds at the grafted group's O–H and loses Cl as HCl", "what_changes": "the central atom M", "here": "Hf"}, {"series": "on α-cristobalite SiO₂(101) with 4.9 single silanols per nm²: first GaMe₃ binds at O–H and loses Me as CH₄; then H₂O replaces the grafted group's Me with OH, releasing CH₄ (twice); and in this step HfL₄ binds at the grafted group's O–H and loses L as HL", "what_changes": "the ligand L", "here": "Cl"}, {"series": "on α-cristobalite SiO₂(101) with 4.9 single silanols per nm², at a grafted M–OH: HfCl₄ binds at O–H and loses Cl as HCl", "what_changes": "the hydroxide or amide that is grafted beneath", "here": "Ga(OH)₂"}], "method": {"structures": "The slab was cut from the bulk crystal, with two sheets of tetrahedra. Its lowest layers are held at the bulk's places, and their cut bonds are capped with H. Its top was annealed with the learned potential PET-MAD-S 1.6, and r²SCAN+rVV10 then chose among several forms. The cell has r²SCAN+rVV10's own lattice constants. A learned potential (or in a few steps a rule) proposed the step's product, and r²SCAN+rVV10 in our DFT code relaxed it and the surface before the step. Lower forms may exist. The periodic cell is 12.86 by 12.86 Å at 99°, with about 10 Å of vacuum along z. For this record each method relaxed all but the 40 held atoms again, in that same cell, by our quasi-Newton optimiser on VASP's forces, to 0.015 eV/Å unless a doubt says otherwise.", "dft": "Plane-wave PAW DFT in VASP 6.6.1, with a cutoff of 520 eV, the Γ point alone, Gaussian smearing of 0.01 eV, a dipole correction, and no spin unless a note says so. A value is r²SCAN+rVV10's unless it names another method.", "vibrations": "Each method's force constants are from central differences of its forces, at ±0.03 Å, or ±0.015 Å for an H on C, N, O, F or another H. Only the atoms whose positions are listed move: the added and the reacting groups, some other groups whose bond to H the step stretches, shortens or turns, and some of the atoms that hold them. The others are held in place, and atoms that a translation of the slab relates share their constants.", "bands": "A band gathers nearby modes with one assignment, and gives their summed intensity and their mean wavenumber, weighted by the intensities of r²SCAN+rVV10's modes. Another method's modes, and those with every moving H replaced by D, are matched by overlap, and left out where that is poor. Modes under 300 cm⁻¹ aren't given, nor the slab's own, nor most that are dark because like groups move out of phase. A band's coupling is the kinetic energy that the held neighbours would have as free masses, as a share of its own. It's stated from 4%, where the band is less sure, and the band is left out from 8%, or from 30% for a ligand's own motion. Some that are given still lie among the slab's own phonons, and would mix with them.", "assignments": "Our code makes the assignments, by each bond's share of the potential energy and the bends' kinetic energies. Shares are rough for bends, and for bonds in a ring or a bridge, so a name with a share under half is unsure too. “On” lists a group's bonded neighbours, and a dash says nothing of a bond's order. Symmetric and antisymmetric compare a bridge's bonds to like atoms, and otherwise the like bonds of the atom that is named first. A skeletal bend changes the directions of the named atom's bonds to heavy atoms. Its share is scaled down above 1100 cm⁻¹, where such motion is mostly recoil. A group is called hydrogen-bonded if its H points towards a C, N, O or F within 2.2 Å, and weakly so within 2.6 Å. Those limits are 2.3 and 2.9 Å for a heavier chalcogen or halogen, and 1.8 and 2.05 Å for a hydride. A force constant is the Cartesian one between the bond's two atoms, along the bond, and not a valence one.", "intensities": "An intensity is the usual double-harmonic one, per mole of cells, for only the named directions of the field. The normal one is from the slope of the whole cell's dipole, so it includes the slab's screening, and is that for a field in the vacuum. That slope is found from the forces in fields of ±0.1 V/Å in PBEsol, and otherwise from the displacements. The in-plane one sums both directions, from PBEsol's Born charges by perturbation theory, with no dipole correction. These are rough on so few k-points, and what their sum misses zero by is taken off the slab's own heavy atoms. ", "anharmonicity": "“With anharmonicity” is an estimate for stretches of H, which takes each bond as a Morse oscillator whose exponent is from DFT's forces at ±0.06 Å, with one exponent for all of a carbon's H. It's rough for hydrogen-bonded groups."}, "known_errors": ["Against 27 measured bands of groups on oxides and nitrides, mostly as powders or films, r²SCAN+rVV10's wavenumbers (with anharmonicity for stretches of H, and otherwise harmonic) are a median 1.5% off, or 27 cm⁻¹, with 11 too high. 25 are within 6%, and the worst is 9% off. Of 24 differences of 20 cm⁻¹ or more between like bands, 19 have the right sign, and their median error is 60%. 2 more measured bands couldn't be matched with a calculated one. 1 hadn't finished, and couldn't turn the verdict. That missed our marks, which were a median of 2.5%, nine in ten within 6%, four signs in five, and differences to 50%.", "Intensities weren't checked on surfaces. In 21 measured bands of 8 small gases, r²SCAN+rVV10's are a median 18% off, and lie between 0.7 and 1.6 times the measured ones, which are themselves unsure by 10 to 20%.", "The former's intensities of over 10 km/mol changed by a median of under 1% (at most 87%).", "The former's intensities of over 10 km/mol changed by a median 3% (at most 25%).", "Wavenumbers are unscaled, and are for this one structure at rest, with its periodic images moving in phase. Overtones, Fermi resonances, line widths, temperature, other conformers and sites, and coupling to groups that are held are all left out."], "before_the_step": {"moving_atoms": "GaSi₆H₇O₈", "modes_given": "22 of 66", "bands": [{"assignment": "O–H stretch of OH on Ga", "at": "O111 O114", "modes": 2, "harmonic_per_cm": {"r²SCAN+rVV10": 3820, "rev-vdW-DF2": 3694, "PBEsol": 3720}, "range_per_cm": [3814, 3830], "by_field_per_cm": {"normal": 3824, "in_plane": 3819}, "with_anharmonicity_per_cm": 3635, "harmonic_with_D_per_cm": 2782, "bond_Å": {"r²SCAN+rVV10": 0.961, "rev-vdW-DF2": 0.971, "PBEsol": 0.971}, "force_constant_eV_per_Å2": 50.3}, {"assignment": "O–H stretch of OH on Si", "at": "O105", "modes": 1, "harmonic_per_cm": {"r²SCAN+rVV10": 3813, "rev-vdW-DF2": 3646, "PBEsol": 3606}, "with_anharmonicity_per_cm": 3627, "harmonic_with_D_per_cm": 2777, "bond_Å": {"r²SCAN+rVV10": 0.962, "rev-vdW-DF2": 0.974, "PBEsol": 0.978}, "force_constant_eV_per_Å2": 49.9}, {"assignment": "O–H stretch of weakly hydrogen-bonded OH on Si", "at": "O106", "modes": 1, "harmonic_per_cm": {"r²SCAN+rVV10": 3769, "rev-vdW-DF2": 3621, "PBEsol": 3603}, "with_anharmonicity_per_cm": 3578, "harmonic_with_D_per_cm": 2745, "bond_Å": {"r²SCAN+rVV10": 0.964, "rev-vdW-DF2": 0.976, "PBEsol": 0.978}, "force_constant_eV_per_Å2": 48.9, "hydrogen_bond": "2.57 Å from H to O"}, {"assignment": "O–H stretch of weakly hydrogen-bonded OH on Si", "at": "O99", "modes": 1, "harmonic_per_cm": {"r²SCAN+rVV10": 3724, "rev-vdW-DF2": 3553, "PBEsol": 3496}, "with_anharmonicity_per_cm": 3530, "harmonic_with_D_per_cm": 2713, "bond_Å": {"r²SCAN+rVV10": 0.967, "rev-vdW-DF2": 0.98, "PBEsol": 0.984}, "force_constant_eV_per_Å2": 47.8, "hydrogen_bond": "2.40 Å from H to O"}, {"assignment": "O–H stretch of weakly hydrogen-bonded OH on Ga and Si", "at": "O103", "modes": 1, "harmonic_per_cm": {"r²SCAN+rVV10": 3647, "rev-vdW-DF2": 3397, "PBEsol": 3160}, "with_anharmonicity_per_cm": 3453, "harmonic_with_D_per_cm": 2655, "normal_intensity_km_per_mol": {"r²SCAN+rVV10": 0.8, "rev-vdW-DF2": 8.0, "PBEsol": 9.2}, "bond_Å": {"r²SCAN+rVV10": 0.973, "rev-vdW-DF2": 0.99, "PBEsol": 1.004}, "force_constant_eV_per_Å2": 45.3, "hydrogen_bond": "2.49 Å from H to O"}, {"assignment": "O–H stretch of hydrogen-bonded OH on Si", "at": "O97", "modes": 1, "harmonic_per_cm": {"r²SCAN+rVV10": 3551, "rev-vdW-DF2": 3458, "PBEsol": 3276}, "with_anharmonicity_per_cm": 3324, "harmonic_with_D_per_cm": 2591, "bond_Å": {"r²SCAN+rVV10": 0.974, "rev-vdW-DF2": 0.984, "PBEsol": 0.996}, "force_constant_eV_per_Å2": 44.0, "hydrogen_bond": "1.96 Å from H to O"}, {"assignment": "bend of OH on Ga and Si", "at": "O103", "share_percent": 72, "modes": 1, "harmonic_per_cm": {"r²SCAN+rVV10": 1096, "rev-vdW-DF2": 1138, "PBEsol": 1216}}, {"assignment": "Si–O stretch of O on Ga and Si", "at": "O98", "share_percent": 68, "mixed_with": "Ga–O stretch of O on Ga and Si (15%)", "modes": 1, "harmonic_per_cm": {"r²SCAN+rVV10": 1065, "rev-vdW-DF2": 1029, "PBEsol": 1045}, "harmonic_with_D_per_cm": 1069, "bond_Å": {"r²SCAN+rVV10": 1.596, "rev-vdW-DF2": 1.607, "PBEsol": 1.603}, "force_constant_eV_per_Å2": 30.8}, {"assignment": "Si–O stretch of OH on Si", "at": "O97 O99 O105 O106", "share_percent": 59, "mixed_with": "motion of the slab's own bonds (22%); bend of OH on Si (18%)", "modes": 4, "harmonic_per_cm": {"r²SCAN+rVV10": 970, "rev-vdW-DF2": 951, "PBEsol": 967}, "range_per_cm": [958, 984], "by_field_per_cm": {"normal": 979, "in_plane": 968}, "harmonic_with_D_per_cm": 939, "bond_Å": {"r²SCAN+rVV10": 1.622, "rev-vdW-DF2": 1.638, "PBEsol": 1.635}, "force_constant_eV_per_Å2": 27.6}, {"assignment": "bend of OH on Si", "at": "O99 O105", "share_percent": 47, "mixed_with": "Si–O stretch of OH on Si (37%); motion of the slab's own bonds (15%)", "modes": 1, "harmonic_per_cm": {"r²SCAN+rVV10": 915, "rev-vdW-DF2": 895, "PBEsol": 907}}, {"assignment": "Si–O stretch of OH on Si", "at": "O99 O106", "share_percent": 45, "mixed_with": "bend of OH on Si (37%); motion of the slab's own bonds (17%)", "modes": 1, "harmonic_per_cm": {"r²SCAN+rVV10": 897, "rev-vdW-DF2": 874, "PBEsol": 884}, "bond_Å": {"r²SCAN+rVV10": 1.627, "rev-vdW-DF2": 1.643, "PBEsol": 1.641}, "force_constant_eV_per_Å2": 26.9}, {"assignment": "bend of OH on Ga", "at": "O111 O114", "share_percent": 62, "modes": 2, "harmonic_per_cm": {"r²SCAN+rVV10": 887, "rev-vdW-DF2": 880, "PBEsol": 884}, "range_per_cm": [879, 891], "by_field_per_cm": {"normal": 879, "in_plane": 887}}, {"assignment": "bend of OH on Si", "at": "O97 O105", "share_percent": 50, "mixed_with": "bend of OH on Ga (19%)", "modes": 2, "harmonic_per_cm": {"r²SCAN+rVV10": 864, "rev-vdW-DF2": 853, "PBEsol": 866}, "range_per_cm": [856, 867]}, {"assignment": "Si–O stretch of OH on Ga and Si", "at": "O103", "share_percent": 80, "modes": 1, "harmonic_per_cm": {"r²SCAN+rVV10": 817, "rev-vdW-DF2": 790, "PBEsol": 807}, "bond_Å": {"r²SCAN+rVV10": 1.683, "rev-vdW-DF2": 1.697, "PBEsol": 1.691}, "force_constant_eV_per_Å2": 18.3}, {"assignment": "antisymmetric Ga–O stretch of OH on Ga", "at": "O111 O114", "coupling_percent": 15, "modes": 1, "harmonic_per_cm": {"r²SCAN+rVV10": 676, "rev-vdW-DF2": 646, "PBEsol": 654}, "bond_Å": {"r²SCAN+rVV10": 1.806, "rev-vdW-DF2": 1.818, "PBEsol": 1.809}, "force_constant_eV_per_Å2": 18.2}, {"assignment": "symmetric Ga–O stretch of OH on Ga", "at": "O111 O114", "share_percent": 48, "mixed_with": "Ga–O stretch of O on Ga and Si (25%)", "coupling_percent": 14, "modes": 1, "harmonic_per_cm": {"r²SCAN+rVV10": 593, "rev-vdW-DF2": 570, "PBEsol": 574}, "bond_Å": {"r²SCAN+rVV10": 1.813, "rev-vdW-DF2": 1.824, "PBEsol": 1.817}, "force_constant_eV_per_Å2": 17.6}], "strongest_left_out_for_their_coupling": ["bend of OH on Ga and Si", "torsion of OH on Si", "Ga–O stretch of OH on Ga and Si", "symmetric Ga–O stretch of OH on Ga", "torsion of OH on Ga", "skeletal bend at Ga on four O"], "agreement": "rev-vdW-DF2's wavenumbers lie a mean 2.9% below r²SCAN+rVV10's, and it agrees on the order of 34 of 35 pairs of bands 20 to 200 cm⁻¹ apart. PBEsol's wavenumbers lie a mean 2.6% below r²SCAN+rVV10's, and it agrees on the order of 34 of 35 pairs of bands 20 to 200 cm⁻¹ apart."}, "after_the_step": {"moving_atoms": "GaHfSi₆H₆O₈Cl₃", "modes_given": "21 of 75", "bands": [{"assignment": "O–H stretch of OH on Ga", "at": "O111", "modes": 1, "harmonic_per_cm": {"r²SCAN+rVV10": 3832, "rev-vdW-DF2": 3703, "PBEsol": 3734}, "with_anharmonicity_per_cm": 3647, "harmonic_with_D_per_cm": 2791, "bond_Å": {"r²SCAN+rVV10": 0.96, "rev-vdW-DF2": 0.971, "PBEsol": 0.97}, "force_constant_eV_per_Å2": 50.6}, {"assignment": "O–H stretch of OH on Si", "at": "O105 O106", "modes": 2, "harmonic_per_cm": {"r²SCAN+rVV10": 3810, "rev-vdW-DF2": 3666, "PBEsol": 3614}, "range_per_cm": [3808, 3818], "by_field_per_cm": {"normal": 3816, "in_plane": 3810}, "with_anharmonicity_per_cm": 3624, "harmonic_with_D_per_cm": 2775, "bond_Å": {"r²SCAN+rVV10": 0.962, "rev-vdW-DF2": 0.973, "PBEsol": 0.976}, "force_constant_eV_per_Å2": 49.7}, {"assignment": "O–H stretch of weakly hydrogen-bonded OH on Si", "at": "O99", "modes": 1, "harmonic_per_cm": {"r²SCAN+rVV10": 3742, "rev-vdW-DF2": 3597, "PBEsol": 3461}, "with_anharmonicity_per_cm": 3549, "harmonic_with_D_per_cm": 2725, "bond_Å": {"r²SCAN+rVV10": 0.966, "rev-vdW-DF2": 0.978, "PBEsol": 0.986}, "force_constant_eV_per_Å2": 48.2, "hydrogen_bond": "2.45 Å from H to O"}, {"assignment": "O–H stretch of OH on Ga and Si", "at": "O103", "modes": 1, "harmonic_per_cm": {"r²SCAN+rVV10": 3724, "rev-vdW-DF2": 3604, "PBEsol": 3605}, "with_anharmonicity_per_cm": 3535, "harmonic_with_D_per_cm": 2711, "bond_Å": {"r²SCAN+rVV10": 0.967, "rev-vdW-DF2": 0.978, "PBEsol": 0.979}, "force_constant_eV_per_Å2": 47.2}, {"assignment": "O–H stretch of weakly hydrogen-bonded OH on Hf and Si", "at": "O97", "modes": 1, "harmonic_per_cm": {"r²SCAN+rVV10": 3530, "rev-vdW-DF2": 3390, "PBEsol": 3367}, "with_anharmonicity_per_cm": 3321, "harmonic_with_D_per_cm": 2570, "bond_Å": {"r²SCAN+rVV10": 0.978, "rev-vdW-DF2": 0.99, "PBEsol": 0.992}, "force_constant_eV_per_Å2": 42.8, "hydrogen_bond": "2.32 Å from H to O"}, {"assignment": "Si–O stretch of O on Ga and Si", "at": "O98", "share_percent": 59, "mixed_with": "Ga–O stretch of O on Ga and Si (15%)", "modes": 1, "harmonic_per_cm": {"r²SCAN+rVV10": 1087, "rev-vdW-DF2": 1055, "PBEsol": 1064}, "harmonic_with_D_per_cm": 1084, "bond_Å": {"r²SCAN+rVV10": 1.592, "rev-vdW-DF2": 1.606, "PBEsol": 1.601}, "force_constant_eV_per_Å2": 31.3}, {"assignment": "bend of OH on Hf and Si", "at": "O97", "share_percent": 67, "modes": 1, "harmonic_per_cm": {"r²SCAN+rVV10": 1076, "rev-vdW-DF2": 1043, "PBEsol": 1013}}, {"assignment": "bend of OH on Ga and Si", "at": "O103", "modes": 1, "harmonic_per_cm": {"r²SCAN+rVV10": 1030, "rev-vdW-DF2": 1002, "PBEsol": 985}}, {"assignment": "Si–O stretch of OH on Si", "at": "O99 O105 O106", "share_percent": 67, "mixed_with": "motion of the slab's own bonds (20%)", "modes": 3, "harmonic_per_cm": {"r²SCAN+rVV10": 961, "rev-vdW-DF2": 935, "PBEsol": 956}, "range_per_cm": [955, 970], "harmonic_with_D_per_cm": 938, "bond_Å": {"r²SCAN+rVV10": 1.623, "rev-vdW-DF2": 1.639, "PBEsol": 1.636}, "force_constant_eV_per_Å2": 27.5}, {"assignment": "Hf–O stretch of O on Ga and Hf", "at": "O114", "share_percent": 43, "mixed_with": "Ga–O stretch of O on Ga and Hf (29%)", "modes": 1, "harmonic_per_cm": {"r²SCAN+rVV10": 928, "rev-vdW-DF2": 900, "PBEsol": 915}, "harmonic_with_D_per_cm": 931, "bond_Å": {"r²SCAN+rVV10": 1.885, "rev-vdW-DF2": 1.897, "PBEsol": 1.887}, "force_constant_eV_per_Å2": 26.4}, {"assignment": "bend of OH on Si", "at": "O99 O105 O106", "share_percent": 56, "mixed_with": "Si–O stretch of OH on Si (22%); motion of the slab's own bonds (16%)", "modes": 3, "harmonic_per_cm": {"r²SCAN+rVV10": 881, "rev-vdW-DF2": 867, "PBEsol": 885}, "range_per_cm": [861, 900]}, {"assignment": "bend of OH on Ga", "at": "O111", "modes": 1, "harmonic_per_cm": {"r²SCAN+rVV10": 879, "rev-vdW-DF2": 875, "PBEsol": 883}}, {"assignment": "Si–O stretch of OH on Hf and Si", "at": "O97", "share_percent": 62, "mixed_with": "Si–O stretch of OH on Ga and Si (21%)", "modes": 1, "harmonic_per_cm": {"r²SCAN+rVV10": 840, "rev-vdW-DF2": 814, "PBEsol": 827}, "bond_Å": {"r²SCAN+rVV10": 1.67, "rev-vdW-DF2": 1.681, "PBEsol": 1.674}, "force_constant_eV_per_Å2": 19.3}, {"assignment": "Si–O stretch of OH on Ga and Si", "at": "O103", "share_percent": 65, "mixed_with": "Si–O stretch of OH on Hf and Si (23%)", "modes": 1, "harmonic_per_cm": {"r²SCAN+rVV10": 819, "rev-vdW-DF2": 789, "PBEsol": 802}, "bond_Å": {"r²SCAN+rVV10": 1.676, "rev-vdW-DF2": 1.688, "PBEsol": 1.683}, "force_constant_eV_per_Å2": 19.2}, {"assignment": "Ga–O stretch of OH on Ga", "at": "O111", "coupling_percent": 15, "modes": 1, "harmonic_per_cm": {"r²SCAN+rVV10": 673, "rev-vdW-DF2": 643, "PBEsol": 649}, "bond_Å": {"r²SCAN+rVV10": 1.794, "rev-vdW-DF2": 1.806, "PBEsol": 1.798}, "force_constant_eV_per_Å2": 19.2}, {"assignment": "antisymmetric Hf–Cl stretch of Cl on Hf", "at": "Cl118 Cl121", "coupling_percent": 9, "modes": 1, "harmonic_per_cm": {"r²SCAN+rVV10": 358, "rev-vdW-DF2": 352, "PBEsol": 363}, "harmonic_with_D_per_cm": 356, "normal_intensity_km_per_mol": {"r²SCAN+rVV10": 1.7, "rev-vdW-DF2": 0.3, "PBEsol": 6.5}, "bond_Å": {"r²SCAN+rVV10": 2.37, "rev-vdW-DF2": 2.373, "PBEsol": 2.357}, "force_constant_eV_per_Å2": 12.0}], "strongest_left_out_for_their_coupling": ["Hf–Cl stretch of Cl on Hf", "torsion of OH on Si", "Ga–O stretch of OH on Ga and Si", "bend of OH on Ga and Si", "bend of OH on Hf and Si", "skeletal bend at Ga on four O"], "agreement": "rev-vdW-DF2's wavenumbers lie a mean 3.0% below r²SCAN+rVV10's, and it agrees on the order of 35 of 35 pairs of bands 20 to 200 cm⁻¹ apart. PBEsol's wavenumbers lie a mean 2.6% below r²SCAN+rVV10's, and it agrees on the order of 35 of 35 pairs of bands 20 to 200 cm⁻¹ apart."}, "difference_spectrum": {"about": "r²SCAN+rVV10's harmonic spectrum of the moving groups alone, after the step less before, for a field along the normal, with Gaussian lines 20 cm⁻¹ wide at half height. These are its largest peaks above 1150 cm⁻¹ that come from the bands given, each as the km/mol of one line of the same height. A band that only shifts makes a loss beside a gain, though one of the two can be too low or too weak to be listed. Gases aren't included. Nor are any groups that were held, whose intensities can change by as much or more, as an adsorbate screens or turns them.", "peaks": [{"per_cm": 3819, "mostly": "O–H stretch of OH on Si"}, {"per_cm": 3770, "mostly": "O–H stretch of weakly hydrogen-bonded OH on Si"}, {"per_cm": 3742, "mostly": "O–H stretch of weakly hydrogen-bonded OH on Si"}, {"per_cm": 3551, "mostly": "O–H stretch of hydrogen-bonded OH on Si"}, {"per_cm": 3526, "mostly": "O–H stretch of weakly hydrogen-bonded OH on Hf and Si"}], "held_groups": "By PBEsol's forces in fields of ±0.1 V/Å, and with each bond as a local mode, the held bonds' stretches' summed normal intensity goes from 187 to 263 km/mol for 2 O–H."}, "notes": ["In PBEsol's structure before the step, bonds point up to 28° away from their directions in r²SCAN+rVV10's (most of all O105–H108), so the two methods' values are for different conformers.", "In PBEsol's structure after the step, bonds point up to 32° away from their directions in r²SCAN+rVV10's (most of all O106–H109), so the two methods' values are for different conformers."], "run_times": ["r²SCAN+rVV10 relaxation in VASP, after a rough warm-up in PBEsol, 2 runs (116 to 119 atoms): 2,138 to 2,789 s each on 32 vCPUs (AMD EPYC).", "r²SCAN+rVV10 force constants and dipole derivatives by finite differences in VASP, after a rough warm-up in PBEsol, 24 runs (116 to 119 atoms): 1,329 to 7,020 s each on 32 vCPUs (AMD EPYC, Intel Xeon).", "rev-vdW-DF2 relaxation in VASP, after a rough warm-up in PBEsol, 2 runs (116 to 119 atoms): 2,844 to 4,479 s each on 16 vCPUs (AMD EPYC, Intel Xeon).", "rev-vdW-DF2 force constants and dipole derivatives by finite differences in VASP, after a rough warm-up in PBEsol, 21 runs (116 to 119 atoms): 984 to 12,516 s each on 16 vCPUs (AMD EPYC, Intel Xeon).", "PBEsol relaxation in VASP, after a rough warm-up in PBEsol, 2 runs (116 to 119 atoms): 1,416 to 2,744 s each on 16 vCPUs (AMD EPYC).", "PBEsol force constants and dipole derivatives by finite differences in VASP, after a rough warm-up in PBEsol, 21 runs (116 to 119 atoms): 430 to 8,790 s each on 16 vCPUs (AMD EPYC, Intel Xeon).", "PBEsol Born charges by perturbation theory in VASP, after a rough warm-up in PBEsol, 2 runs (116 to 119 atoms): 3,060 to 3,656 s each on 16 vCPUs (AMD EPYC).", "PBEsol forces in two fields along the normal in VASP, after a rough warm-up in PBEsol, 2 runs (116 to 119 atoms): 392 to 433 s each on 16 vCPUs (AMD EPYC, Intel Xeon)."]}